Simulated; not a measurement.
{"formula": "C4H10Co2Cs2O12P4", "space_group": "P2_1/c", "property": "orbital make-up of the electronic states", "method": {"name": "r²SCAN+rVV10, with Löwdin's projections of the states", "program": "our DFT code", "known_error": "In our tests on 61 crystals, our DFT code and VASP agreed within 0.05 eV on a centre and 1 point on a share nine times in ten, but another choice of orbitals often changes a share by 10 to 60% of itself, and typically moves a centre by 0.1 eV, or by 0.3 for an early metal's d and 0.7 for a metal's p."}, "notes": ["Our DFT code projects the states on free atoms' orbitals, made orthogonal by Löwdin's method, and our own script averages over energy, so counts and shares are approximate.", "A shell's centre is the mean energy of the middle 80% of its filled states, over all its element's atoms, and its marks are the means around their 10% and 90% points. Its count includes its share of the bonds, so a formally empty shell has one too.", "Energies are from the valence-band top, and states are counted down to −12 eV, or −17 for Cs 5p. A shell may have gaps between its marks, so its centre is a mean and needn't be a level. Weight in a distant band can pull a mark far out, and the centre too.", "The shares of the highest filled and the lowest empty state are means over any states that are degenerate with them. Those within 0.3 eV can differ, since a flatter band nearby can outweigh that state.", "The rest of the states lies in shells that aren't named, such as most elements' outer s, or in no orbital, as between the atoms. Most metals' empty p shells aren't projected on, so their neighbours' counts and shares take in part of that weight.", "The empty d shell of Cs isn't projected on, so the other atoms' shares take in part of that weight.", "These states are calculated without spin–orbit coupling, which would split Cs 5p.", "The remaining notes are on the crystal's structure and ground state.", "Without a U, the gap in r²SCAN+rVV10 of a compound with moments on an open d shell can be several times too narrow.", "r²SCAN+rVV10 can choose the wrong magnetic order, or give one to a crystal that really has none."], "caution": "Some of these results are doubtful; see the notes after them.", "values": {"filled_shells": {"Cs 5p": {"electrons_per_atom": 6.0, "centre_eV": -7.66, "lower_mark_eV": -8.0, "upper_mark_eV": -6.2}, "Co 3d": {"electrons_per_atom": 7.2, "centre_eV": -1.94, "lower_mark_eV": -5.3, "upper_mark_eV": -0.1}, "H 1s": {"electrons_per_atom": 0.6, "centre_eV": -6.18, "lower_mark_eV": -10.0, "upper_mark_eV": -3.7}, "C 2p": {"electrons_per_atom": 3.2, "centre_eV": -5.6, "lower_mark_eV": -8.2, "upper_mark_eV": -2.8}, "P 3p": {"electrons_per_atom": 1.2, "centre_eV": -6.53, "lower_mark_eV": -8.2, "upper_mark_eV": -3.9}, "O 2p": {"electrons_per_atom": 5.1, "centre_eV": -4.49, "lower_mark_eV": -8.2, "upper_mark_eV": -2.2}}, "shares_within_0.3_eV_of_the_valence_band_top_percent": {"Co 3d": 85, "O 2p": 12, "C 2p": 1, "P 3p": 1, "the rest": 1}, "shares_within_0.3_eV_of_the_conduction_band_bottom_percent": {"Co 3d": 85, "O 2p": 7, "P 3p": 1, "the rest": 6}, "shares_of_the_highest_filled_state_percent": {"Co 3d": 83, "O 2p": 14, "C 2p": 1, "the rest": 1}, "shares_of_the_lowest_empty_state_percent": {"Co 3d": 84, "O 2p": 7, "P 3p": 1, "the rest": 6}}, "structure": {"cell": {"a": 8.115, "b": 9.591, "c": 10.765, "beta": 101.35}, "sites": [["Cs", "4e", 0.2425, 0.0718, 0.4154], ["Co", "4e", 0.2513, 0.7229, 0.1689], ["H", "4e", 0.0456, 0.5451, 0.6398], ["H", "4e", 0.1593, 0.0267, 0.9459], ["H", "4e", 0.2462, 0.1935, 0.717], ["H", "4e", 0.3852, 0.6216, 0.4424], ["H", "4e", 0.3962, 0.1143, 0.0512], ["C", "4e", 0.0315, 0.5124, 0.4386], ["C", "4e", 0.491, 0.5503, 0.4435], ["P", "4e", 0.0243, 0.6933, 0.3918], ["P", "4e", 0.4597, 0.0392, 0.7935], ["O", "4e", 0.0714, 0.7009, 0.2609], ["O", "4e", 0.1573, 0.2413, 0.1163], ["O", "4e", 0.1478, 0.7221, 0.9897], ["O", "4e", 0.3204, 0.1472, 0.8024], ["O", "4e", 0.3762, 0.6085, 0.7216], ["O", "4e", 0.4058, 0.5634, 0.1843]], "relaxed_in": "r²SCAN+rVV10", "starting_structure": "a measured one from the Crystallography Open Database"}, "ground_state": {"method": "r²SCAN+rVV10", "program": "our DFT code", "energy_above_hull_meV_per_atom": 50, "magnetic_order": "antiferromagnetic"}, "notes_on_the_results": {"notes": ["What a shell has below the lowest energy that is counted, as in the 2s bands of N, O and F, is left out, so its count can be short. That limit may run through a band here, so the marks and centres of H 1s may depend on it.", "The highest energy at which Cs 5p holds most of the states is −7.48 eV, with no empty range between that and the next filled states."]}, "run_times": {"this_property": ["Our DFT code, r²SCAN+rVV10 single point with density of states (68 atoms, 36 k-points, 252-point k-mesh for the density of states, spin-polarised): 12 min on 16 vCPUs (AMD EPYC)."]}}